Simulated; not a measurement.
{"formula": "AgZn2InS4", "space_group": "I-42m", "property": "large polarons", "method": {"name": "r²SCAN, by Fröhlich's model and Feynman's solution of it, from the band masses, the Born charges and the vibrations at Γ", "program": "dft", "known_error": "In our tests on six simple semiconductors and halides, the electrons' coupling lay within 20% of the value that follows from measurements in five (listed by Devreese, arXiv:cond-mat/0004497) and was half of it in CuCl (whose measured phonon we took from memory), and holes, edges of d or f bands and compounds of Pb, Bi or Po weren't tested."}, "notes": ["Spin–orbit coupling is left out. Where the edge is made of the p, d or f levels of In, it can change a mass severalfold, and the other values change with the mass.", "Masses are in electron masses, at the polar phonons' energy from each band edge, and α is the Fröhlich coupling. The model leaves out short-range forces, which can trap a carrier whatever its α.", "The remaining notes are on the crystal's structure and ground state.", "r²SCAN puts Cu's and Ag's filled d levels too high, so such a compound's gap is typically 0.6 to 1.1 eV too narrow, and can close."], "values": {"electron_frohlich_coupling": 0.455, "electron_polaron_binding_meV": 17, "electron_polaron_mass_m_e": 0.19, "hole_frohlich_coupling": 0.956, "hole_polaron_binding_meV": 37, "hole_polaron_mass_m_e": 0.86, "mean_longitudinal_polar_phonon_meV": 38}, "structure": {"cell": {"a": 5.588, "c": 11.236}, "sites": [["Ag", "2a", 0, 0, 0], ["Zn", "4d", 0, 0.5, 0.25], ["In", "2b", 0, 0, 0.5], ["S", "8i", 0.2455, 0.2455, 0.3637]], "relaxed_in": "r²SCAN", "starting_structure": "a calculated one, made by putting other elements into a structure from the Materials Project or the Crystallography Open Database and relaxing it with the learned potential PET-OMat"}, "ground_state": {"method": "r²SCAN", "program": "dft", "energy_above_hull_meV_per_atom": 18, "magnetic_order": "none"}, "notes_on_the_results": {"notes": ["ε∞ is 5.99 and ε₀ is 9.15, and 1/ε∞ − 1/ε₀, as a mean over directions, is 0.0576. The longitudinal polar modes that screen most lie between 33 and 44 meV.", "Electrons, at Γ: the conductivity mass is 0.17, and α uses ⟨√m⟩² = 0.17. Summed over the polar modes, α is 0.46, and with a mean phonon of 38 meV the length √(ħ/2mω) is 24.1 Å. The polaron is bound by 17.4 meV, and its mass is 0.19.", "Holes, at Γ: the conductivity mass is 0.72, and α uses ⟨√m⟩² = 0.76, over 2 bands. Summed over the polar modes, α is 0.96, and with a mean phonon of 38 meV the length √(ħ/2mω) is 11.5 Å. The polaron is bound by 36.8 meV, and its mass is 0.86. By direction and band, the masses run from about 0.17 to 5.0 or more, so one mass stands for them only roughly."]}, "run_times": {"this_property": ["r²SCAN DFPT Γ-point phonons, permittivity and Born charges with their ground state (8 atoms, 5×5×5 k-mesh, 7×7×7 k-mesh for the density and further k-points of its own for the field's response): 28 s on 16 vCPUs (AMD EPYC).", "r²SCAN single point with band energies (8 atoms, 75 k-points, bands at 49 k-points): 40 s on 4 vCPUs (Intel Xeon).", "Together these used 10 vCPU-minutes."]}}